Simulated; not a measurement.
{"property": "capture of carriers at a defect's level", "host": "zinc-blende GaAs", "formula": "GaAs", "space_group": "F-43m", "defect": "Be on a site of Ga next to Ga on a site of As", "symbol": "Be_Ga–Ga_As", "level": "(-1/-2)", "series": ["Capture at the levels of Be_Ga–Ga_As in zinc-blende GaAs", "Capture at the (-1/-2) level of Be_Ga in zinc-blende GaAs, alone and with a neighbouring defect", "Capture at the (-1/-2) level of Ga_As in zinc-blende GaAs, alone and with a neighbouring defect"], "method": "Every value is calculated by DFT, and not measured, in our plane-wave PAW DFT code. Each is under its method's name: the screened hybrid HSE06; DD-r²SCAN, which is r²SCAN with a share of 1/ε∞ = 0.086 of unscreened exact exchange; the middle-range hybrid HISS; or plain r²SCAN, whose gap is too narrow. The cell has 216 sites, on r²SCAN's lattice, with one mean-value k-point and smooth cutoffs centred on 300 eV (HSE06 and HISS) and 360 eV (DD-r²SCAN and r²SCAN). The defect's runs and the band edges take large frozen cores for As. Each charge's start came from a search of many sites, shapes and spins in r²SCAN and HSE06, on an earlier build. HSE06 relaxed those starts. To find two states that a downhill path joins, one charge's structure is then given the other charge and relaxed. Each method relaxed both states at those spins, and followed each along the line through the minima, with closed shells kept unpolarised. Lower electronic states were searched for at both minima's structures, and not at the other points. The points take a looser SCF tolerance than the default, which moved a test's energy by under 0.2 meV. Where the carrier leaves its orbital on the defect, the difference of the two curves is extended as a straight line. Levels have Kumagai and Oba's correction (Phys. Rev. B 89, 195205), and count from that method's own band edges. The ions beyond the cell are added, as a second vibration that a point charge displaces, to the relaxation energies, Huang–Rhys factors, light, barriers and cross-sections. Cross-sections follow Alkauskas, Yan and Van de Walle (Phys. Rev. B 90, 075202), on each method's anharmonic curves. All take HSE06's electron–phonon coupling with the bands within 26 meV of the edge, uncorrected for the cell's charge, and a point charge's Sommerfeld factor at HSE06's harmonic mean mass. That analysis is by our own code. There is no spin–orbit coupling, dispersion term, vibrational entropy or narrowing of the gap by vibrations.", "lab_check": {"result": "This kind missed most of the marks that were set before it was compared with measurements. Only its levels passed. The figures are HSE06's, mostly for Si, Ge and GaN, and no gate oxide or silicon nitride was checked.", "levels": "Passed in HSE06 and DD-r²SCAN, and missed in the other two. 55 of 57 were found, and missed by 0.13 eV on average (10% of the gap), and by up to 0.67. DD-r²SCAN's missed by 0.13, HISS's by 0.18 and r²SCAN's by 0.28. Differences within a host missed by 0.14 eV, which is 90% of their mean size, though those over 0.2 eV had the right sign in 93% of pairs. The only three in oxides (Ga₂O₃ and ZnO) were all about 0.4 eV too shallow (34 to 71% of their depth). HSE06's gaps of GaN and AlN are 8% too narrow, and the other hybrids' 5 to 16% too wide. Oxides' gaps may be further off.", "relaxation_energies": "Missed. 20 were too large by 0.17 eV on average (53% of the measured mean), as an offset and not a factor, and the other hybrids' were larger still. In GaN about 0.07 eV of that comes from how the measured ones are defined. Changes within a host were good to 28%, and those over 0.1 eV had the right sign in 96% of pairs. Ten phonon energies were 37% too low, largely as they leave out the ions beyond the cell.", "light": "Missed. All 16 energies were too low, by 0.45 eV on average (17%; DD-r²SCAN's missed by 12% and HISS's by 11%) and by up to 1.3 in ZnO, though changes over 0.2 eV within a host all had the right sign. Ten widths in GaN were within 11% on average, but their order was unreliable.", "cross_sections": "Missed badly. 30 of 44 got a value. The 16 that release under three times their relaxation energy were off by a median factor of 10, and by up to 10⁵. The other 14 were off by a median factor of about 6,000, and by up to 10¹⁰ or more, nearly all too low, as were all 7 at attractive centres.", "barriers": "Missed. The cross-sections' own had a value for only 11, which missed by 0.02 eV on average, or as much as their size. Of the 16 classical barriers on the curves, 8 were under 0.1 eV, and the rest were 0.12 to 2.3 eV. So a high barrier or a small cross-section here doesn't show that the real capture is slow."}, "known_error": "A random sample, of 69 levels of 25 defects, was repeated in HSE06 in a cell about twice as large, at one k-point. In gaps over 2 eV the levels moved by 0.3% of the gap on average, the relaxation energies by 1.5% of their mean and the barriers by 5% of theirs. In narrower gaps those were 1.3%, 7% and 27%, the last mostly in a few cases. Cross-sections typically moved under twofold, but at worst by over 10⁵ (in Ge). By the later, fuller set of those repeats, about one in nine distances between the minima, and one in seven Huang–Rhys factors, moved by 10% or more. Searching 26 crossings in all coordinates changed their barriers by about 20% of their mean, and lowered 5 by over 0.1 eV. In a small cell, VASP's HSE06 repeated 172 sums of the two relaxation energies to 0.3% of their mean in the wider gaps, and to 0.5% in the narrower. In one more it ended in another electronic state, and was 55% higher. A barrier that rests on an extended curve is rough. Searching 61 defects again, with three times the random moves, found a lower state at 7 of their 183 stable charges (4%).", "definitions": "Q is the mass-weighted distance along the straight line from the higher charge's minimum (x = 0) to the lower's (x = 1). A charge's relaxation energy is its energy at the other's structure above its own minimum. Its phonon energy is from the cell's curvature along Q about that minimum, and its Huang–Rhys factor counts the phonons in its relaxation. A barrier on the curves is the least classical energy at which the two states meet, with the carrier at its band's edge. Tunnelling or a crossing off the line can make a real activation energy far lower, and a repulsive centre's field adds to it. Marcus's is (released − λ)²/4λ, for the mean relaxation energy λ, where the two are within twofold. A capture is inverted if it releases more than the final charge's relaxation energy. Light's energies are vertical ones, between the level and that band's edge. They're given where they lie in the gap and both charges keep the carrier on the defect, and don't show that it glows. A width is at half height, for a Gaussian. It takes one vibration along the line for all those in the cell, and so is narrower than they would give wherever soft and stiff ones both take part. A cross-section is for direct capture by many phonons alone, into one final structure, and is the coefficient over √(3kT/m), with the density-of-states mass. It leaves out capture through excited or hydrogen-like states, other vibrations, Auger capture and light, so a real one can be far larger. The carrier is taken to be in its band, though many oxides trap holes by themselves. A host's atom between the sites, with an empty site beside it, has sometimes just swung aside by about 1 Å, with its bonds whole. A small v is a vacancy.", "notes_with_values_in_HSE06_unless_they_name_another_method": ["Some of these results are doubtful; see the notes after them."], "band_gap_eV": {"HSE06": 1.35, "DD-r²SCAN": 1.35, "HISS": 1.72, "r²SCAN": 0.96}, "level_above_valence_band_eV": {"HSE06": 1.2, "DD-r²SCAN": 1.14, "HISS": 1.45, "r²SCAN": 0.91}, "distance_between_the_minima_u½Å": {"HSE06": 3.91, "DD-r²SCAN": 3.96, "HISS": 4.03, "r²SCAN": 3.86}, "longest_move_of_an_atom_Å": {"HSE06": 0.39, "DD-r²SCAN": 0.4, "HISS": 0.41, "r²SCAN": 0.39}, "part_of_each_relaxation_energy_from_ions_beyond_the_cell_eV": 0.01, "states": [{"charge": -1, "net_spin_μB": 0, "structure_in_HSE06": "One Ga lies on a 4-fold site of As, with 3 Ga at 2.39 Å. One Be lies 0.51 Å from a 4-fold site of Ga, with 3 As at 2.21 Å. Those two atoms are 3.19 Å apart.", "relaxation_energy_eV": {"HSE06": 0.45, "DD-r²SCAN": 0.43, "HISS": 0.57, "r²SCAN": 0.36}, "phonon_energy_meV": {"HSE06": 15, "DD-r²SCAN": 16, "HISS": 17, "r²SCAN": 15}, "Huang_Rhys_factor": {"HSE06": 28.0, "DD-r²SCAN": 27.0, "HISS": 33.0, "r²SCAN": 23.0}}, {"charge": -2, "net_spin_μB": 1, "structure_in_HSE06": "One Ga lies on a 4-fold site of As, with 3 Ga at 2.40 to 2.41 Å and 1 Be at 2.47 Å. One Be lies on a 4-fold site of Ga, with 3 As at 2.25 Å and 1 Ga at 2.47 Å. Those two atoms are 2.47 Å apart.", "relaxation_energy_eV": {"HSE06": 0.57, "DD-r²SCAN": 0.6, "HISS": 0.62, "r²SCAN": 0.56}, "phonon_energy_meV": {"HSE06": 23, "DD-r²SCAN": 23, "HISS": 23, "r²SCAN": 23}, "Huang_Rhys_factor": {"HSE06": 25.0, "DD-r²SCAN": 26.0, "HISS": 27.0, "r²SCAN": 24.0}}], "electron_capture": {"reaction": "Be_Ga–Ga_As(-1) + e⁻ → Be_Ga–Ga_As(-2)", "centre": "repulsive", "energy_released_eV": {"HSE06": 0.15, "DD-r²SCAN": 0.2, "HISS": 0.27, "r²SCAN": 0.04}, "barrier_on_the_curves_eV": {"HSE06": 0.08, "DD-r²SCAN": 0.07, "HISS": 0.06, "r²SCAN": 0.11}, "Marcus's_barrier_eV": {"HSE06": 0.06, "DD-r²SCAN": 0.05, "HISS": 0.05, "r²SCAN": 0.09}, "absorbed_light_that_frees_the_carrier_eV": {"HSE06": 0.6, "DD-r²SCAN": 0.64, "HISS": 0.84, "r²SCAN": 0.4}, "direct_multiphonon_cross_section_at_300_K_cm²": {"HSE06": 2.7e-18, "DD-r²SCAN": 4.7e-18, "HISS": 7.6e-18, "r²SCAN": 5.9e-19}, "its_range_among_the_hybrids_in_decades": 0.4, "in_HSE06": {"coupling_eV_per_u½Å": 0.0042, "coupling_taken_at": "Be_Ga–Ga_As(-2)", "Sommerfeld_factor_at_300_K": 0.24, "coefficient_at_300_K_cm³_per_s": 1.3e-10, "cross_section_cm²": {"150 K": 2.2e-19, "450 K": 6e-18}, "its_activation_energy_near_300_K_eV": 0.06}}, "hole_capture": {"reaction": "Be_Ga–Ga_As(-2) + h⁺ → Be_Ga–Ga_As(-1)", "centre": "attractive", "energy_released_eV": {"HSE06": 1.2, "DD-r²SCAN": 1.14, "HISS": 1.45, "r²SCAN": 0.91}, "barrier_rests_on_an_extended_curve_in": "DD-r²SCAN, HISS and r²SCAN", "barrier_on_the_curves_eV": {"HSE06": "not found, as the level stops moving", "DD-r²SCAN": "0.7 to 2.3, by where the extension begins", "HISS": "0.8 to 1.7, by where the extension begins", "r²SCAN": "0.8 to 1.8, by where the extension begins"}, "Marcus's_barrier_eV": {"HSE06": 0.23, "DD-r²SCAN": 0.19, "HISS": 0.31, "r²SCAN": 0.12}, "emitted_light_eV": {"HSE06": 0.75, "DD-r²SCAN": 0.71, "HISS": 0.88, "r²SCAN": 0.56}, "its_width_at_0_K_eV": {"HSE06": 0.18, "DD-r²SCAN": 0.16, "HISS": 0.21, "r²SCAN": 0.14}, "no_cross_section": "The curves give none."}, "agreement_between_methods": {"the_level_lies": {"in the gap's upper half": "HSE06, DD-r²SCAN, HISS and r²SCAN"}, "the_electron's_capture_is": {"not inverted": "HSE06, DD-r²SCAN, HISS and r²SCAN"}, "the_hole's_capture_is": {"inverted": "HSE06, DD-r²SCAN, HISS and r²SCAN"}, "range_of_λ_among_the_hybrids_as_percent_of_its_mean": 17}, "atoms_in_HSE06": {"orbital_that_takes_the_carrier": "By Löwdin's projections at x = 0.5 and one k-point, which can make like atoms differ, it has 44% on Ga1 (mostly p) and 10% on Be1 (mostly p), and 8% on the half of the atoms that is furthest from the defect.", "bonds_and_near_distances_that_change_most_Å_from_-1_to_-2": ["Ga1–Be1 3.194 → 2.467", "As1–Be1 2.210 → 2.250", "As3–Be1 2.210 → 2.250", "As2–Be1 2.210 → 2.250", "As2–Ga6 2.477 → 2.452", "As3–Ga5 2.477 → 2.452"], "columns": "atom | place at x = 0, in Å from the defect's middle | move to x = 1, in Å | moments at x = 0 and 1, in μB | Bader charges likewise", "nearest_atoms": ["Ga1 | 0.92 0.92 0.92 | -0.23 -0.22 -0.23 | 0.00 0.32 | 0.07 -0.19", "Be1 | -0.92 -0.92 -0.92 | 0.20 0.19 0.20 | 0.00 0.17 | 1.54 1.45", "As1 | -1.96 0.73 -1.96 | 0.01 -0.02 0.01 | 0.00 0.03 | -1.14 -1.05", "As2 | 0.74 -1.95 -1.96 | -0.02 0.00 0.00 | 0.00 0.04 | -1.14 -1.05", "As3 | -1.96 -1.95 0.74 | 0.00 0.00 -0.02 | 0.00 0.04 | -1.14 -1.05", "Ga2 | -0.71 2.15 2.16 | 0.07 -0.05 -0.04 | 0.00 0.04 | 0.53 0.52", "Ga3 | 2.16 2.15 -0.71 | -0.04 -0.05 0.07 | 0.00 0.04 | 0.53 0.52", "Ga4 | 2.17 -0.70 2.17 | -0.06 0.07 -0.06 | 0.00 0.03 | 0.53 0.52", "Ga5 | -3.43 -3.43 -0.60 | 0.01 0.01 0.01 | 0.00 0.02 | 0.80 0.80", "Ga6 | -0.60 -3.43 -3.43 | 0.01 0.01 0.01 | 0.00 0.02 | 0.80 0.80"]}, "curves_in_HSE06": {"columns": "x | Q in u½Å | the cell's energy in eV above its own minimum, of Be_Ga–Ga_As(-1) | of Be_Ga–Ga_As(-2). Brackets mark a point that the curve leaves out, as one charge's electrons are changing their state there or before it, and a dash one that wasn't obtained.", "points": ["-2.27 | -8.88 | 2.596 | –", "-1.70 | -6.63 | 1.410 | –", "-1.14 | -4.47 | 0.617 | –", "-0.58 | -2.25 | 0.150 | (0.988)", "0.00 | 0.00 | 0.000 | 0.555", "0.25 | 0.98 | 0.027 | 0.350", "0.50 | 1.95 | 0.105 | 0.176", "0.75 | 2.93 | 0.237 | 0.050", "1.00 | 3.91 | 0.431 | 0.000", "1.43 | 5.58 | (0.994) | 0.239", "1.65 | 6.45 | (1.481) | 0.658", "1.88 | 7.34 | – | 1.439", "2.11 | 8.26 | – | 2.875"]}, "host_crystal": {"primitive_cell_Å": ["2.8340 -2.8341 0.0000", "-2.8340 0.0000 -2.8340", "2.8340 2.8341 0.0000"], "supercell_matrix": [[3, 6, 3], [3, 0, 3], [3, 0, -3]], "nearest_image_Å": 17, "means_over_directions_in_r²SCAN": {"optical_permittivity": 11.67, "static_permittivity": 13.6, "mean_longitudinal_optical_phonon_meV": 36}, "masses_of_one_band_and_valley_in_HSE06": {"electron": {"density_of_states": 0.061, "harmonic_mean": 0.061}, "hole": {"density_of_states": 0.58, "harmonic_mean": 0.13}}}, "notes_on_the_results": {"notes_with_values_in_HSE06_unless_they_name_another_method": ["In the search for starts this pair at -2 lay above its separated parts at every Fermi level, so there it isn't bound, and would last only while they can't move.", "In HSE06 the level stops moving along the line before it reaches the valence band. An excited state, which an extended curve may follow, or other motions could still take it there, so this doesn't show that holes are captured slowly.", "In DD-r²SCAN and HISS the range of the hole's barrier includes an extension from a point at which two orbitals seem to mix, which tends to be too high.", "In this host bonds that should be equal can come out slightly unequal. "]}, "run_times": ["HSE06 relaxation and search for lower electronic states in our DFT code, 3 runs (216 atoms): 31 to 33 s each on one H100.", "HSE06 in our DFT code: both charges' relaxations, the points of both curves, and the searches for lower electronic states (216 atoms): 253 s on one H100.", "HSE06 relaxation of the perfect supercell, and band edges in the primitive cell, in our DFT code (216 atoms): 13 s on one H200.", "HSE06 electron–phonon couplings with the band edges in our DFT code (216 atoms): 171 s on one H100.", "DD-r²SCAN in our DFT code: both charges' relaxations, the points of both curves, and the searches for lower electronic states (216 atoms): 335 s on one H100.", "DD-r²SCAN relaxation of the perfect supercell, and band edges in the primitive cell, in our DFT code (216 atoms): 17 s on one H100.", "HISS in our DFT code: both charges' relaxations, the points of both curves, and the searches for lower electronic states (216 atoms): 329 s on one H100.", "HISS relaxation of the perfect supercell, and band edges in the primitive cell, in our DFT code (216 atoms): 24 s on one H100.", "r²SCAN in our DFT code: both charges' relaxations, the points of both curves, and the searches for lower electronic states (216 atoms): 2,283 s on 32 vCPUs (AMD EPYC 9755).", "r²SCAN relaxation of the perfect supercell, and band edges in the primitive cell, in our DFT code (216 atoms): 34 s on 32 vCPUs (AMD EPYC)."]}